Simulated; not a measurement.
{"formula": "C4H10CuIN2", "space_group": "C2/m", "property": "relaxed structure and formation energy", "method": {"name": "r²SCAN+rVV10", "program": "dft", "known_error": "On molecular and organic crystals with hydrogen in our tests, none with a Hubbard U, it put 14 formation energies 0.1 eV per atom below their measured enthalpies, and made volumes 5% too small, on average. Its competing phases and elements may have used any of our builds. Put on one zero, their energies agreed within 0.13 meV per atom in nine of ten, but about one magnetic run in fifty ended in another state."}, "notes": ["The values with spin–orbit coupling rest on a further run, with no atom moved. All the others leave it out.", "The hull is built from a list of measured and predicted phases of these elements, in the same method. Most of those were relaxed by a learned potential and then loosely by DFT, which in a few left the potential's cell as it was.", "In our tests the cohesive energies of 22 transition metals missed by 0.4 eV per atom on average, and a compound carries its elements' errors in proportion.", "The formation energy leaves out zero-point energy, which matters with so much hydrogen, and in our tests those of compounds rich in N–H bonds lay 0.06 to 0.19 eV per atom below their measured enthalpies.", "An organic compound can lie far above the hull and still keep, since its bonds change only over high barriers.", "The groups are judged by their atoms' distances, and leave out bonds to metals.", "A label such as H1 counts that element's sites, in the structure's order.", "The formation energy is relative to N₂ molecules, H₂ molecules, fcc Cu, graphite and solid I₂.", "Our list of phases has no other structure of this formula, so none was compared.", "r²SCAN binds monovalent Cu in halides too weakly against divalent Cu and the metal, by 0.3 to 0.5 eV for each Cu atom in our tests against measurement. So it makes the real CuCl, CuBr and CuI unstable, and halides with less Cu too stable.", "r²SCAN+rVV10 puts Cu's and Ag's filled d levels too high, so such a compound's gap is typically 0.6 to 1.1 eV too narrow, and can close."], "structure": {"cell": {"a": 9.964, "b": 12.079, "c": 6.693, "beta": 120.22}, "sites": [["N", "8j", 0.1731, 0.1405, 0.4323], ["H", "8j", 0.028, 0.2346, 0.7681], ["H", "8j", 0.1003, 0.419, 0.3502], ["H", "8j", 0.1208, 0.25, 0.1645], ["H", "8j", 0.1302, 0.3448, 0.5964], ["H", "8j", 0.1481, 0.1277, 0.5612], ["Cu", "4i", 0.0873, 0, 0.2197], ["C", "8j", 0.0977, 0.2432, 0.3075], ["C", "8j", 0.157, 0.3465, 0.4568], ["I", "4i", 0.2163, 0, 0.9607]], "relaxed_in": "r²SCAN+rVV10", "before_relaxation": {"source": "a measured one from the Crystallography Open Database", "space_group": "C2/m", "cell": {"a": 10.315, "b": 12.217, "c": 6.859, "beta": 120.69}, "sites": [["N", "8j", 0.1756, 0.1413, 0.4341], ["H", "8j", 0.0058, 0.2359, 0.7494], ["H", "8j", 0.1102, 0.4082, 0.358], ["H", "8j", 0.117, 0.2493, 0.1827], ["H", "8j", 0.1307, 0.3429, 0.5686], ["H", "8j", 0.1536, 0.1343, 0.5463], ["Cu", "4i", 0.0921, 0, 0.2302], ["C", "8j", 0.1018, 0.2422, 0.3104], ["C", "8j", 0.1589, 0.3451, 0.4536], ["I", "4i", 0.2067, 0, 0.9574]]}}, "values": {"formation_energy_eV_per_atom": -0.169, "energy_above_hull_meV_per_atom": 132, "cohesive_energy_eV_per_atom": 4.02, "band_gap_eV": 2.41, "gap_is_direct": true, "least_direct_gap_eV": 2.41, "density_g_per_cm3": 2.64, "volume_Å3_per_atom": 9.67, "magnetic_order": "none", "formation_energy_with_spin_orbit_eV_per_atom": -0.167, "band_gap_with_spin_orbit_eV": 2.4, "least_direct_gap_with_spin_orbit_eV": 2.4, "covalent_groups_of_non_metals_per_formula_unit": {"C4H10N2": 1}, "dimensions_of_bonding": 2, "is_polar": false, "nearest_neighbours_Å": {"N–H": 1.02, "H–C": 1.09, "N–Cu": 2.1, "Cu–I": 2.63}, "neighbours": {"N": "1 H at 1.02 Å, 2 C at 1.47 Å (C–N–C 109°) and 1 Cu at 2.10 Å", "H1, H2, H3 and H4": "1 C at 1.09 Å", "H5": "1 N at 1.02 Å, facing 1 I at 2.86 Å (N–H···I 146°)", "Cu": "2 N at 2.10 Å (108° apart), 1 Cu at 2.55 Å and 2 I at 2.63 Å [CuN₂I₂ tetrahedron, angles 106 to 122°]", "C1 and C2": "2 H at 1.09 Å (107 to 108° apart), 1 N at 1.47 Å and 1 C at 1.52 Å (N–C–C 113 to 114°)", "I": "2 Cu at 2.63 Å (58° apart)"}, "lowest_mixture_of_other_formulas": [{"formula": "NH4I", "space_group": "P4/nmm", "share_of_atoms": 0.333, "formation_energy_eV_per_atom": -0.499, "structure_is_from": "the Materials Project"}, {"formula": "NH3", "space_group": "P2_13", "share_of_atoms": 0.222, "formation_energy_eV_per_atom": -0.365, "structure_is_from": "the Materials Project"}, {"formula": "CH4", "space_group": "I-43m", "share_of_atoms": 0.208, "formation_energy_eV_per_atom": -0.258, "structure_is_from": "the Materials Project"}, {"formula": "C", "share_of_atoms": 0.181}, {"formula": "Cu", "share_of_atoms": 0.056}], "energy_above_that_mixture_meV_per_atom": 132}, "measured": ["Measured at an unlisted temperature: a = 10.315 Å, b = 12.217 Å, c = 6.859 Å and β = 120.69° (Braga et al., New Journal of Chemistry, 2010; COD 7052561). The relaxed volume is 6.3% smaller. In the measured cell, the relaxed fractional coordinates put every atom but H within 0.09 Å of its measured place, and every H within 0.20 Å. A measured place of H is often rough, above all where it was found with X-rays, which hardly see H and put it too near the atom that it is bonded to.", "Measured: volume 10.12 Å³/atom (150 K, diffraction).", "Measured: volume 10.32 Å³/atom (293 K, diffraction)."], "notes_on_the_results": {"notes": ["DFT reaches this structure both by itself and after a learned potential has taken the relaxation's first steps. No distortion of lower symmetry was looked for, except any that an order of spins or orbitals brings, so the crystal may be unstable against one.", "Its volume ends 6% smaller than in the measured structure from which it began. The calculation leaves out thermal and zero-point expansion.", "Through its 2 N and 2 I, Cu shares an edge with 1 Cu. That count leaves out C.", "The strongest bonds, judged by their lengths, form layers, and the shortest contact between those is H–H at 2.24 Å. Between atoms other than H it is C–C at 3.46 Å.", "The relaxed crystal is itself among the listed phases, and the Materials Project or the COD lists a sample in its space group.", "No moments survive from a start with parallel spins.", "The band gap is direct, at Γ."]}, "run_times": {"relaxation_and_ground_state": ["The learned potential PET-MAD, first guess at the structure, which DFT may not use (36 atoms): 13 s on 4 vCPUs (Intel Xeon).", "r²SCAN+rVV10 single point, 2 runs (36 atoms, 36 k-points, spin-polarised): 10 to 11 s each on 16 vCPUs (AMD EPYC).", "r²SCAN+rVV10 single point (36 atoms, 24 k-points): 12 s on 4 vCPUs (AMD EPYC).", "r²SCAN+rVV10 relaxation, 4 runs (36 atoms): from 11 s (24 k-points, 8 steps) to 21 s (36 k-points, 10 steps) on 16 vCPUs (AMD EPYC), summing to 57 s.", "r²SCAN+rVV10 single point with band energies, 2 runs (36 atoms, 36 k-points): 7 s (bands at 5 k-points) and 14 s (bands at 76 k-points) on 16 vCPUs (AMD EPYC).", "r²SCAN+rVV10+SOC single point with band energies (36 atoms, 24 k-points, bands at 11 k-points): 13 s on 16 vCPUs (AMD EPYC).", "Together these used 32 vCPU-minutes."]}}